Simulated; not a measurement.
{"formula": "Fe2Al", "space_group": "Pnma", "property": "orbital make-up of the electronic states", "method": {"name": "r²SCAN, with Löwdin's projections of the states", "program": "our DFT code", "known_error": "In our tests on 61 crystals, our DFT code and VASP agreed within 0.05 eV on a centre and 1 point on a share nine times in ten, but another choice of orbitals often changes a share by 10 to 60% of itself, and typically moves a centre by 0.1 eV, or by 0.3 for an early metal's d and 0.7 for a metal's p."}, "notes": ["Our DFT code projects the states on free atoms' orbitals, made orthogonal by Löwdin's method, and our own script averages over energy, so counts and shares are approximate.", "A shell's centre is the mean energy of the middle 80% of its filled states, over all its element's atoms, and its marks are the means around their 10% and 90% points. Its count includes its share of the bonds, so a formally empty shell has one too.", "Energies are from the Fermi level, and states are counted down to −12 eV, or −17 for Al 3p. A shell may have gaps between its marks, so its centre is a mean and needn't be a level. Weight in a distant band can pull a mark far out, and the centre too.", "Densities of states are of both spins, and are converged to about 5%, except beside narrow peaks and in dips. Those at the Fermi level are averaged over about 0.1 eV, so beside a steep edge they take in its tail.", "The rest of the states lies in shells that aren't named, such as most elements' outer s, or in no orbital, as between the atoms. Most metals' empty p shells aren't projected on, so their neighbours' counts and shares take in part of that weight.", "The remaining notes are on the crystal's structure and ground state.", "r²SCAN puts the magnetic metals Cr, Fe and Co too low in energy beside many of their compounds, so one that has been made can seem unstable, most of all where that element is among its competing phases.", "r²SCAN can give a metal moments that are too large, or that the real one lacks, and can choose the wrong order."], "values": {"filled_shells": {"Fe 3d": {"electrons_per_atom": 6.8, "centre_eV": -2.68, "lower_mark_eV": -4.6, "upper_mark_eV": -1.0}, "Al 3p": {"electrons_per_atom": 2.6, "centre_eV": -3.87, "lower_mark_eV": -7.3, "upper_mark_eV": -1.1}}, "states_at_the_fermi_level_per_eV_per_atom": 0.49, "mean_states_per_eV_per_atom_in_ranges_from_the_fermi_level": {"−1.5 to 0 eV": 0.74, "−0.3 to 0 eV": 0.44, "0 to 0.3 eV": 0.46, "0 to 1.5 eV": 0.65}, "shares_at_the_fermi_level_percent": {"Fe 3d": 74, "Al 3p": 16, "the rest": 10}, "states_at_the_fermi_level_per_eV_per_atom_of_its_element": {"Fe 3d": 0.55, "Al 3p": 0.23}}, "structure": {"cell": {"a": 5.07, "b": 3.962, "c": 7.414}, "sites": [["Fe", "4c", 0.0516, 0.25, 0.2345], ["Fe", "4c", 0.1643, 0.25, 0.9026], ["Al", "4c", 0.1697, 0.25, 0.5732]], "relaxed_in": "r²SCAN", "starting_structure": "a calculated one from the Alexandria database"}, "ground_state": {"method": "r²SCAN", "program": "our DFT code", "energy_above_hull_meV_per_atom": 36, "magnetic_order": "ferromagnetic"}, "notes_on_the_results": {"notes": ["Within 1.5 eV of the Fermi level the density of states, per eV and atom and averaged over about 0.1 eV, is highest (1.19) at the lower end of that range. Within 1.5 eV of the Fermi level it is lowest (0.41) at −0.20 eV.", "The remaining notes are on the crystal's structure and ground state.", "The crystal lies 36 meV per atom above another structure of this formula, one from Alexandria in space group P-3m1."]}, "run_times": {"this_property": ["Our DFT code, r²SCAN single point with density of states (12 atoms, 315 k-points, 1,989-point k-mesh for the density of states, spin-polarised): 57 s on 16 vCPUs (AMD EPYC)."]}}